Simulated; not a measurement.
{"formula": "La7SnCl12", "space_group": "R-3", "property": "relaxed structure and formation energy", "method": {"name": "r²SCAN+rVV10", "program": "dft"}, "notes": ["The values with spin–orbit coupling rest on a further run, with no atom moved. All the others leave it out.", "The hull is built from a list of measured and predicted phases of these elements, in the same method. Most of those were relaxed by a learned potential and then loosely by DFT, which in a few left the potential's cell as it was.", "The states at the Fermi level are averaged over about 0.1 eV.", "A label such as La1 counts that element's sites, in the structure's order.", "The formation energy is relative to double hcp La, grey Sn and Cl₂ molecules.", "Our list of phases has no other structure of this formula, so none was compared."], "caution": "Some of these results are doubtful; see the notes after them.", "structure": {"cell": {"a": 16.224, "c": 7.805}, "sites": [["La", "3a", 0, 0, 0], ["La", "18f", 0.0491, 0.1831, 0.266], ["Sn", "3b", 0, 0, 0.5], ["Cl", "18f", 0.051, 0.5995, 0.1548], ["Cl", "18f", 0.0528, 0.1957, 0.8786]], "relaxed_in": "r²SCAN+rVV10", "before_relaxation": {"source": "a guess, made by putting other elements into a known structure and scaling its cell", "space_group": "R-3", "cell": {"a": 15.236, "c": 9.965}, "sites": [["La", "3a", 0, 0, 0], ["La", "18f", 0.0493, 0.1704, 0.336], ["Sn", "3b", 0, 0, 0.5], ["Cl", "18f", 0.0251, 0.5892, 0.1676], ["Cl", "18f", 0.0531, 0.1854, 0.8429]]}}, "values": {"formation_energy_eV_per_atom": -2.344, "energy_above_hull_meV_per_atom": 87, "cohesive_energy_eV_per_atom": 4.78, "band_gap_eV": 0.0, "states_at_fermi_level_per_eV_per_atom": 0.09, "unenhanced_sommerfeld_coefficient_mJ_per_K2_per_mol_of_atoms": 0.22, "density_g_per_cm3": 4.25, "volume_Å3_per_atom": 29.65, "magnetic_order": "none", "kind_of_order_is_decided_in_this_method": false, "formation_energy_with_spin_orbit_eV_per_atom": -2.344, "band_gap_with_spin_orbit_eV": 0.0, "states_at_fermi_level_with_spin_orbit_per_eV_per_atom": 0.09, "dimensions_of_bonding": 3, "is_polar": false, "nearest_neighbours_Å": {"La–Cl": 2.91, "La–Sn": 3.23}, "neighbours": {"La1": "6 Cl at 3.00 Å, 6 La at 3.38 Å and 2 Sn at 3.90 Å", "La2": "6 Cl at 2.91 to 3.03 Å, 1 Sn at 3.23 Å and 1 La at 3.38 Å", "Sn": "8 La (6 at 3.23 and 2 at 3.90 Å)", "Cl1": "3 La (1 at 2.91, 1 at 2.92 and 1 at 2.95 Å)", "Cl2": "4 La at 2.97 to 3.03 Å"}, "lowest_mixture_of_other_formulas": [{"formula": "LaCl3", "space_group": "P6_3/m", "share_of_atoms": 0.633, "formation_energy_eV_per_atom": -2.871, "structure_is_from": "the Materials Project"}, {"formula": "LaCl", "space_group": "P6_3/mmc", "share_of_atoms": 0.217, "formation_energy_eV_per_atom": -1.954, "structure_is_by_analogy": true}, {"formula": "La5Sn3Cl", "space_group": "P6_3/mcm", "share_of_atoms": 0.15, "formation_energy_eV_per_atom": -1.26, "structure_is_from": "the Materials Project"}], "energy_above_that_mixture_meV_per_atom": 87}, "notes_on_the_results": {"notes": ["DFT reaches this structure both by itself and after a learned potential has taken the relaxation's first steps. No distortion of lower symmetry was looked for, except any that an order of spins or orbitals brings, so the crystal may be unstable against one.", "The crystal's relaxation moved far from the starting structure.", "Through its 6 Cl, La1 shares faces with 6 La. Through its 6 Cl, La2 shares a face with 1 La, edges with 3 La, and corners with 6 La (La–Cl–La 101 to 151°). That count leaves out Sn.", "No lower state came from starting with parallel or opposed spins. A rougher run with a net moment of 2 μB held in the primitive cell lay 8.8 meV per atom lower, so a state with moments probably lies lower. In the run that had moments, the largest on an atom was 0.42 μB."], "on_the_method": {"known_error": "On compounds with a large volume per atom in our tests, it missed measured formation enthalpies by 0.06 eV per atom and volumes by 1.7% on average. Its competing phases and elements may have used any of our builds. Put on one zero, their energies agreed within 0.13 meV per atom in nine of ten, but about one magnetic run in fifty ended in another state."}}, "run_times": {"relaxation_and_ground_state": ["The learned potential PET-MAD, first guess at the structure, which DFT may not use (20 atoms): 11 s on 4 vCPUs (Intel Xeon).", "r²SCAN+rVV10 single point, 30 runs: from 9 s (40 atoms, 16 k-points, spin-polarised, light settings) to 2.6 min (40 atoms, 108 k-points, spin-polarised) on 16 vCPUs, summing to 18 min.", "r²SCAN+rVV10 single point, 2 runs (20 atoms, 32 k-points, light settings): 15 to 18 s each on 4 vCPUs (Intel Xeon).", "r²SCAN+rVV10 relaxation, 10 runs (20 atoms): from 7 s (80 k-points, 2 steps) to 12 min (80 k-points, spin-polarised, 12 steps) on 16 vCPUs, summing to 24 min.", "r²SCAN+rVV10 single point with band energies (20 atoms, 80 k-points, bands at 62 k-points): 36 s on 16 vCPUs (Intel Xeon).", "r²SCAN+rVV10 single point with density of states (20 atoms, 32 k-points, 256-point k-mesh for the density of states): 20 s on 16 vCPUs (Intel Xeon).", "r²SCAN+rVV10+SOC single point with density of states (20 atoms, 32 k-points, 256-point k-mesh for the density of states): 71 s on 16 vCPUs (Intel Xeon).", "Together these used 12 vCPU-hours."]}}